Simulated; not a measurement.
{"formula": "SrLaAsSe", "space_group": "R3m", "property": "point defect", "of": {"defect": "As vacancy"}, "method": {"name": "HSE06 supercell at one k-point, with the atoms held where r²SCAN+rVV10 left them after a search in PBEsol, and corrected for its size", "program": "VASP 6.6.1, with our DFT code for the band gap and the permittivities, and pydefect 0.10.1 for the correction", "known_error": "Seven anion vacancies' levels were 0.5 eV from measured ones on average."}, "notes": ["Charges from +3 to +1 were calculated, in a supercell of 48 atoms whose images lie 11.7 Å apart. There, at one mean-value k-point, away from Γ, VASP relaxed six defect structures with PBEsol, and then, with r²SCAN+rVV10, the best at each charge that the defect held. A relaxation stops, often at its first step in the second functional, once it is predicted to gain under 4 meV more in the first or 8 meV in the second, and that gain is counted. One that runs out of steps may have up to 50 meV left. The size correction (after Kumagai and Oba) uses a static permittivity of 14.8 to 19.6 by axis.", "A shallow level's depth isn't the hybrid's own, since the model takes its mass and permittivity from the study in r²SCAN.", "The remaining notes are on the crystal's structure and ground state.", "The gap in r²SCAN+rVV10 is typically 20 to 30% too narrow, by our tests."], "caution": "Some of these results are doubtful; see the notes after them.", "structure": {"cell": {"a": 4.402, "c": 21.583}, "sites": [["Sr", "3a", 0, 0, 0], ["La", "3a", 0, 0, 0.4933], ["As", "3a", 0, 0, 0.753], ["Se", "3a", 0, 0, 0.2456]], "relaxed_in": "r²SCAN+rVV10", "starting_structure": "a calculated one from the Alexandria database"}, "values": {"host_band_gap_eV": 1.36, "stable_charges": [3, 2, 1, 0], "further_charges_may_be_stable": true, "transition_levels": [{"charges": "+3/+2", "above_valence_band_eV": 0.38, "below_conduction_band_eV": 0.99}, {"charges": "+2/+1", "above_valence_band_eV": 1.26, "below_conduction_band_eV": 0.11}, {"charges": "+1/0", "above_valence_band_eV": 1.35, "below_conduction_band_eV": 0.02, "kind": "shallow donor"}]}, "ground_state": {"method": "r²SCAN+rVV10", "program": "our DFT code", "energy_above_hull_meV_per_atom": 65, "magnetic_order": "none"}, "notes_on_the_results": {"notes": ["VASP then ran HSE06 on three of the defect's structures and on the perfect cell, with the atoms held. Those are the states that were stable in r²SCAN or might become so, and the hybrid hasn't tested any other charge. The valence-band top is the perfect cell's highest level, moved by r²SCAN's step from its k-point to the true top, and the gap of 1.4 eV is HSE06's by our DFT code.", "As the Fermi level rises through the gap, the defect's charge goes from +3 to +2, then +1, then 0. (+3/+2) lies 0.38 eV above the valence-band top and 0.99 eV below the conduction-band bottom. (+2/+1) lies 1.26 eV above the valence-band top and 0.11 eV below the conduction-band bottom. (+1/0) is shallow: no supercell had that charge, and a hydrogen-like model with a calculated band mass of 0.36 free-electron masses binds it by roughly 0.016 eV. No negative state was found to be stable in the gap.", "Counting from the valence-band top, the study from r²SCAN+rVV10's energies, in the same gap, has (+3/+2) at 0.25 eV; (+2/+1) at 1.23 eV; (+1/0) shallow, about 0.016 eV from the conduction-band bottom by a hydrogen-like model.", "At a charge of +3, its 3 nearest La (at first 3.00 Å away) move about 0.25 Å outwards, and its 3 nearest Sr (at first 3.15 Å away) move about 0.2 Å outwards. At a charge of +2, with one unpaired electron and 59% of the atoms' spin on three La, its 3 nearest La (at first 3.00 Å away) move about 0.15 Å outwards, and its 3 nearest Sr (at first 3.15 Å away) move about 0.1 Å outwards. At a charge of +1, its 3 nearest La (at first 3.00 Å away) move about 0.05 Å outwards, and its 3 nearest Sr (at first 3.15 Å away) move by under 0.05 Å on average.", "Much of the conduction-band bottom lies on La, whose 4f levels r²SCAN+rVV10 misplaces, so the defect's levels are less sure than usual. No run was made at a charge of 0, so a deeper state there isn't ruled out. No run was made at a negative charge, since the search stops where PBEsol shows no level of the defect's own for more electrons, so such a state isn't ruled out. No search was made for a distortion that traps its electron on the host's atoms, and one so light is taken to stay free.", "The study in r²SCAN has these doubts, which the hybrid hasn't tested. With the Fermi level at the valence-band top, Se on As's site and a distant vacancy of Se together cost 0.8 eV less, so there this vacancy may turn into such a pair."]}, "run_times": {"this_property": ["Our DFT code, r²SCAN single point, 2 runs (4 atoms): 5 s (108 k-points) and 9 s (338 k-points) on 4 vCPUs (AMD EPYC).", "Our DFT code, r²SCAN single point with band energies, 3 runs (4 atoms): from 5 s (108 k-points, bands at 8 k-points) to 11 s (108 k-points, bands at 69 k-points) on 4 vCPUs (AMD EPYC), summing to 24 s.", "Our DFT code, HSE06 single point (4 atoms, 108 k-points): 16 s on 16 vCPUs (AMD EPYC).", "Our DFT code, r²SCAN DFPT Γ-point phonons, permittivity and Born charges with their ground state (4 atoms, 196 k-points, further k-points of its own for the field's response): 23 s on 16 vCPUs (AMD EPYC).", "pydefect, finite-size charge corrections, 12 runs: 2 to 3 s each on 4 vCPUs (AMD EPYC), summing to 34 s.", "Its runs, timed or not, include those on the perfect crystal, and the semilocal search for the defect's structures."]}}